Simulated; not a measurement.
{"formula": "Na2CaPbCl6", "space_group": "R3", "property": "refractive index and optical absorption", "method": {"name": "r²SCAN+rVV10 by independent particles, moved to HSE06's gap, without excitons, local fields, phonons or spin–orbit coupling", "program": "dft", "known_error": "In our tests on 54 crystals with direct gaps over 1.2 eV, it missed the refractive index measured below the gap by 3% on average, while Abbe numbers were about a quarter too high, and absorption near the edge was often only half the measured."}, "notes": ["If p, d or f levels of Pb form a band edge, spin–orbit coupling mixes them, which can shrink the spread between polarisations.", "The onsets share the error of HSE06's gap. In our tests on ten halides of Tl or Pb, HSE06 without spin–orbit coupling missed the measured gap by 0.3 eV on average, either way.", "In our tests on five halides of Tl or Pb, HSE06's gap with the coupling was 0.4 to 1.0 eV narrower than the measured one.", "Coordinates of k are in the reciprocal axes of the conventional cell.", "The remaining notes are on the crystal's structure and ground state.", "Without spin–orbit coupling, the gap in r²SCAN+rVV10 of a halide of Tl or Pb is typically about 10% too narrow.", "With spin–orbit coupling a gap in r²SCAN+rVV10 is usually too narrow, so it needn't be nearer the real one than the gap without."], "caution": "Some of these results are doubtful; see the notes after them.", "structure": {"cell": {"a": 7.03, "c": 18.777}, "sites": [["Na", "3a", 0, 0, 0], ["Na", "3a", 0, 0, 0.4954], ["Ca", "3a", 0, 0, 0.6953], ["Pb", "3a", 0, 0, 0.2001], ["Cl", "9b", 0.0195, 0.3053, 0.5986], ["Cl", "9b", 0.0245, 0.6704, 0.7631]], "relaxed_in": "r²SCAN+rVV10", "starting_structure": "a calculated one from the Alexandria database"}, "values": {"refractive_index_at_long_wavelengths": 1.76, "electronic_permittivity": 3.11, "refractive_index_at_589_nm": 1.8, "refractive_index_at_589_nm_by_polarisation": {"across c": 1.8, "along c": 1.79}, "birefringence_at_long_wavelengths": 0.016, "birefringence_at_589_nm": 0.017, "abbe_number": 29, "onset_of_direct_absorption_at_1_per_μm_eV": 5.34, "onset_above_band_gap_eV": 0.01, "onset_of_direct_absorption_at_10_per_μm_eV": 5.61, "direct_absorption_at_589_nm_per_μm": 0, "efficiency_of_an_ideal_solar_cell_0.5_μm_thick_by_direct_absorption_percent": 0.0}, "ground_state": {"method": "r²SCAN+rVV10", "program": "dft", "energy_above_hull_meV_per_atom": 32, "magnetic_order": "none"}, "notes_on_the_results": {"notes": ["Every transition is moved up by 0.61 eV, which makes the least direct gap 5.34 eV, as in HSE06. That is also its band gap.", "The transition across r²SCAN+rVV10's least direct gap, at the zone-boundary point k = (0, 0, 1.5), is allowed: its Kane energy 2|p|²/m is 1.17 eV, as a mean over polarisations (0.00 across c and 3.5 along c).", "Some polarisation reaches 1 per μm at 5.34 eV, and at 5.54 eV all of them do, a spread of 0.21 eV. By axis, it is first reached at 5.54 eV across c and 5.34 eV along c.", "Up to 12 eV, the mean ε₂, smoothed by 0.1 eV, has peaks of 4.8 at 6.0 eV, 4.9 at 7.0 eV, 2.8 at 8.3 eV and 3.6 at 10.9 eV.", "Spin–orbit coupling, which is left out, narrows the least direct gap by 0.72 eV, and may move the onsets by as much."]}, "run_times": {"this_property": ["HSE06 single point with band energies (10 atoms, 25 k-points, bands at 4 k-points): 12 s on 16 vCPUs (AMD EPYC).", "r²SCAN+rVV10 single point with independent-particle optics (10 atoms, 4×4×4 k-mesh, 96 bands, k·p interpolation between the k-points): 66 s on 4 vCPUs (Intel Xeon).", "r²SCAN+rVV10 single point with independent-particle optics (10 atoms, 4×4×4 k-mesh, 1 k-point for the optics, 33 empty bands): 36 s on 4 vCPUs (AMD EPYC).", "Together these used 10 vCPU-minutes."]}}